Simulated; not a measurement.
{"formula": "Zr4Co3Ni", "space_group": "Pmm2", "property": "relaxed structure and formation energy", "method": {"name": "r²SCAN", "program": "dft", "known_error": "On magnetic metals in our tests, it missed measured formation enthalpies by 0.08 eV per atom and volumes by 2% on average. Its competing phases and elements may have used any of our builds. Put on one zero, their energies agreed within 0.13 meV per atom in nine of ten, but about one magnetic run in fifty ended in another state."}, "notes": ["A learned potential took the relaxation's first steps, and DFT finished it. No distortion of lower symmetry was looked for, except any that an order of spins or orbitals brings, so the crystal may be unstable against one.", "The hull is built from a list of measured and predicted phases of these elements, in the same method. Most of those were relaxed by a learned potential and then loosely by DFT, which in a few left the potential's cell as it was.", "In our tests the cohesive energies of 22 transition metals missed by 0.4 eV per atom on average, and a compound carries its elements' errors in proportion.", "The states at the Fermi level are averaged over about 0.1 eV.", "A label such as Zr1 counts that element's sites, in the structure's order.", "The formation energy is relative to ω-Zr (lower in r²SCAN than its usual form), ferromagnetic fcc Co (lower in r²SCAN than its usual form) and ferromagnetic fcc Ni.", "Our list of phases has no other structure of this formula, so none was compared.", "r²SCAN puts the magnetic metals Cr, Fe and Co too low in energy beside many of their compounds, so one that has been made can seem unstable, most of all where that element is among its competing phases. In our tests, the formation energies of CoSb, Co₂P, Zr₂Co, HfCo₂, FeGe, FeSi and Cr₃Si lay about 0.1 to 0.2 eV per atom above measured ones, but those of Pt's alloys with Cr or Fe (CrPt₃, FePt, FePt₃ and Fe₃Pt) lay about as far below.", "r²SCAN can give a metal moments that are too large, or that the real one lacks, and can choose the wrong order."], "caution": "Some of these results are doubtful; see the notes after them.", "structure": {"cell": {"a": 3.234, "b": 4.196, "c": 9.657}, "sites": [["Zr", "1a", 0, 0, 0], ["Zr", "1b", 0, 0.5, 0.2822], ["Zr", "1c", 0.5, 0, 0.5008], ["Zr", "1d", 0.5, 0.5, 0.776], ["Co", "1a", 0, 0, 0.7284], ["Co", "1b", 0, 0.5, 0.5534], ["Co", "1c", 0.5, 0, 0.2222], ["Ni", "1d", 0.5, 0.5, 0.0578]], "relaxed_in": "r²SCAN", "before_relaxation": {"source": "a calculated one from the Alexandria database", "space_group": "Pmm2", "cell": {"a": 3.312, "b": 4.102, "c": 9.737}, "sites": [["Zr", "1a", 0, 0, 0], ["Zr", "1b", 0, 0.5, 0.2852], ["Zr", "1c", 0.5, 0, 0.5018], ["Zr", "1d", 0.5, 0.5, 0.7777], ["Co", "1a", 0, 0, 0.7287], ["Co", "1b", 0, 0.5, 0.5574], ["Co", "1c", 0.5, 0, 0.2235], ["Ni", "1d", 0.5, 0.5, 0.0602]]}}, "values": {"formation_energy_eV_per_atom": -0.274, "energy_above_hull_meV_per_atom": 78, "cohesive_energy_eV_per_atom": 5.47, "band_gap_eV": 0.0, "states_at_fermi_level_per_eV_per_atom": 0.77, "unenhanced_sommerfeld_coefficient_mJ_per_K2_per_mol_of_atoms": 1.81, "density_g_per_cm3": 7.61, "volume_Å3_per_atom": 16.38, "magnetic_order": "ferrimagnetic", "kind_of_order_is_decided_in_this_method": false, "net_moment_μB_per_formula_unit": 0.33, "dimensions_of_bonding": 3, "is_polar": true, "nearest_neighbours_Å": {"Zr–Co": 2.62, "Co–Ni": 2.63}, "neighbours": {"Zr1": "3 Co (1 at 2.62 and 2 at 2.69 Å), 4 Ni at 2.71 Å and 8 Zr (2 at 3.23, 4 at 3.42 and 2 at 3.44 Å)", "Zr2": "5 Co (1 at 2.62 and 4 at 2.71 Å), 2 Ni at 2.70 Å and 8 Zr (2 at 3.23, 4 at 3.39 and 2 at 3.44 Å)", "Zr3": "7 Co (1 at 2.69, 4 at 2.70 and 2 at 2.73 Å) and 8 Zr (2 at 3.23 and 6 at 3.39 Å)", "Zr4": "6 Co at 2.69 Å, 1 Ni at 2.72 Å and 8 Zr (2 at 3.23, 2 at 3.39 and 4 at 3.42 Å)", "Co1 and Co2": "7 Zr at 2.62 to 2.73 Å and 2 Co at 2.69 Å", "Co3": "2 Ni at 2.63 Å and 7 Zr (3 at 2.69 and 4 at 2.71 Å)", "Ni": "2 Co at 2.63 Å and 7 Zr (2 at 2.70, 4 at 2.71 and 1 at 2.72 Å)"}, "shortest_distances_of_other_pairs_Å": {"Ni–Ni": 3.23}, "lowest_mixture_of_other_formulas": [{"formula": "ZrCo", "space_group": "Pm-3m", "share_of_atoms": 0.75, "formation_energy_eV_per_atom": -0.318, "structure_is_from": "the Materials Project"}, {"formula": "ZrNi", "space_group": "Cmcm", "share_of_atoms": 0.25, "formation_energy_eV_per_atom": -0.456, "structure_is_from": "the Materials Project"}], "energy_above_that_mixture_meV_per_atom": 78}, "notes_on_the_results": {"notes": ["The relaxed crystal is itself among the listed phases, one from Alexandria.", "The magnetic order is undecided, since the lowest states are too close to rank with confidence."]}, "run_times": {"relaxation_and_ground_state": ["The learned potential PET-OMat, first guess at the structure, which DFT may not use (8 atoms): 10 s on 4 vCPUs (AMD EPYC).", "r²SCAN single point, 10 runs (8 atoms): from 17 s (324 k-points, light settings) to 42 s (336 k-points, spin-polarised, light settings) on 4 vCPUs (AMD EPYC), summing to 5.5 min.", "r²SCAN single point, 12 runs (spin-polarised): from 24 s (8 atoms, 672 k-points) to 52 s (16 atoms, 336 k-points) on 16 vCPUs (AMD EPYC), summing to 6.0 min.", "r²SCAN relaxation, 3 runs (spin-polarised): from 30 s (8 atoms, 294 k-points, 6 steps) to 86 s (16 atoms, 336 k-points, 6 steps) on 16 vCPUs (AMD EPYC), summing to 2.6 min.", "r²SCAN single point, 2 runs (16 atoms, spin-polarised, light settings): 4.6 min (180 k-points) and 7.5 min (168 k-points) on 16 vCPUs (AMD EPYC).", "r²SCAN single point with band energies (8 atoms, 672 k-points, bands at 300 k-points, spin-polarised): 45 s on 16 vCPUs (AMD EPYC).", "Together these used 6.1 vCPU-hours."]}}